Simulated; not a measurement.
{"formula": "C15H16Cl2N2Pd", "space_group": "P-1", "property": "orbital make-up of the electronic states", "method": {"name": "r²SCAN+rVV10, with Löwdin's projections of the states", "program": "our DFT code", "known_error": "In our tests on 61 crystals, our DFT code and VASP agreed within 0.05 eV on a centre and 1 point on a share nine times in ten, but another choice of orbitals often changes a share by 10 to 60% of itself, and typically moves a centre by 0.1 eV, or by 0.3 for an early metal's d and 0.7 for a metal's p."}, "notes": ["Our DFT code projects the states on free atoms' orbitals, made orthogonal by Löwdin's method, and our own script averages over energy, so counts and shares are approximate.", "A shell's centre is the mean energy of the middle 80% of its filled states, over all its element's atoms, and its marks are the means around their 10% and 90% points. Its count includes its share of the bonds, so a formally empty shell has one too.", "Energies are from the valence-band top, and states are counted down to −12 eV. A shell may have gaps between its marks, so its centre is a mean and needn't be a level. Weight in a distant band can pull a mark far out, and the centre too.", "The shares of the highest filled and the lowest empty state are means over any states that are degenerate with them. Those within 0.3 eV can differ, since a flatter band nearby can outweigh that state.", "The rest of the states lies in shells that aren't named, such as most elements' outer s, or in no orbital, as between the atoms. Most metals' empty p shells aren't projected on, so their neighbours' counts and shares take in part of that weight.", "The remaining notes are on the crystal's structure and ground state.", "In a crystal of molecules, the gap in r²SCAN+rVV10 was typically 35 to 45% narrower than by G₀W₀ in our tests."], "caution": "Some of these results are doubtful; see the notes after them.", "values": {"filled_shells": {"N 2p": {"electrons_per_atom": 3.5, "centre_eV": -5.49, "lower_mark_eV": -9.6, "upper_mark_eV": -1.7}, "H 1s": {"electrons_per_atom": 0.7, "centre_eV": -5.82, "lower_mark_eV": -10.4, "upper_mark_eV": -3.2}, "Pd 4d": {"electrons_per_atom": 8.8, "centre_eV": -1.55, "lower_mark_eV": -4.6, "upper_mark_eV": -0.2}, "C 2p": {"electrons_per_atom": 2.9, "centre_eV": -5.08, "lower_mark_eV": -9.6, "upper_mark_eV": -1.5}, "Cl 3p": {"electrons_per_atom": 5.5, "centre_eV": -1.94, "lower_mark_eV": -3.9, "upper_mark_eV": -0.3}}, "shares_within_0.3_eV_of_the_valence_band_top_percent": {"Pd 4d": 34, "C 2p": 32, "Cl 3p": 27, "N 2p": 6, "the rest": 1}, "shares_within_0.3_eV_of_the_conduction_band_bottom_percent": {"C 2p": 82, "N 2p": 13, "Pd 4d": 1, "the rest": 3}, "shares_of_the_highest_filled_state_percent": {"C 2p": 54, "Pd 4d": 19, "Cl 3p": 16, "N 2p": 10, "the rest": 1}, "shares_of_the_lowest_empty_state_percent": {"C 2p": 85, "N 2p": 12, "Pd 4d": 1, "the rest": 3}}, "structure": {"cell": {"a": 7.521, "b": 9.087, "c": 11.882, "alpha": 82.48, "beta": 77.53, "gamma": 70.17}, "sites": [["N", "2i", 0.1069, 0.1741, 0.0723], ["N", "2i", 0.3911, 0.6657, 0.6935], ["H", "2i", 0.0212, 0.3401, 0.9364], ["H", "2i", 0.0328, 0.7225, 0.3944], ["H", "2i", 0.0661, 0.8413, 0.1945], ["H", "2i", 0.0874, 0.0886, 0.0329], ["H", "2i", 0.162, 0.3862, 0.0205], ["H", "2i", 0.1421, 0.926, 0.6247], ["H", "2i", 0.1564, 0.5099, 0.5375], ["H", "2i", 0.1871, 0.0687, 0.4345], ["H", "2i", 0.2721, 0.2388, 0.9184], ["H", "2i", 0.2408, 0.014, 0.1966], ["H", "2i", 0.2716, 0.2844, 0.6713], ["H", "2i", 0.3018, 0.1899, 0.1689], ["H", "2i", 0.3581, 0.7237, 0.0499], ["H", "2i", 0.3995, 0.0423, 0.0675], ["H", "2i", 0.3868, 0.5145, 0.8977], ["H", "2i", 0.4852, 0.9681, 0.289], ["Pd", "2i", 0.1425, 0.7457, 0.8107], ["C", "2i", 0.1427, 0.2924, 0.981], ["C", "2i", 0.1591, 0.6728, 0.3299], ["C", "2i", 0.1787, 0.7385, 0.2197], ["C", "2i", 0.2691, 0.8805, 0.5596], ["C", "2i", 0.2728, 0.1004, 0.13], ["C", "2i", 0.2809, 0.4599, 0.4718], ["C", "2i", 0.2955, 0.9592, 0.454], ["C", "2i", 0.3014, 0.5344, 0.3623], ["C", "2i", 0.3444, 0.67, 0.1372], ["C", "2i", 0.3994, 0.2365, 0.6073], ["C", "2i", 0.4119, 0.74, 0.5876], ["C", "2i", 0.42, 0.3207, 0.4986], ["C", "2i", 0.4633, 0.9016, 0.3703], ["C", "2i", 0.4696, 0.4657, 0.2787], ["C", "2i", 0.4864, 0.5379, 0.1656], ["Cl", "2i", 0.0205, 0.577, 0.7488], ["Cl", "2i", 0.2511, 0.9262, 0.8723]], "relaxed_in": "r²SCAN+rVV10", "starting_structure": "a measured one from the Crystallography Open Database"}, "ground_state": {"method": "r²SCAN+rVV10", "program": "our DFT code", "energy_above_hull_meV_per_atom": 181, "magnetic_order": "none"}, "notes_on_the_results": {"notes": ["What a shell has below the lowest energy that is counted, as in the 2s bands of N, O and F, is left out, so its count can be short. That limit may run through a band here, so the marks and centres of H 1s may depend on it."]}, "run_times": {"this_property": ["Our DFT code, r²SCAN+rVV10 single point with density of states (72 atoms, 36 k-points, 280-point k-mesh for the density of states): 2.4 min on 16 vCPUs (AMD EPYC)."]}}